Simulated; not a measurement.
{"formula": "CoGa", "space_group": "Pm-3m", "property": "surface energy and work function", "of": {"face": "(1 1 0)", "termination": "CoGa, with CoGa at 2.04 Å beneath it as cut"}, "method": {"name": "r²SCAN on a slab", "program": "dft", "known_error": "In our r²SCAN tests on four faces of Fe and Ni, work functions were 0.25 to 1.0 eV too low, and Fe's mean surface energy matched measurement; other magnets' are untested."}, "notes": ["The slab was started in the crystal's magnetic order, and no other was tried at the face.", "The surface stress is rough: in our test on one face of a metal, it went from 0.8 to 1.9 N/m with the mesh and the thickness.", "The moments are sizes, for each element's outermost atoms, however deep those lie. Each is within a sphere whose radius is about 0.4 of its atom's shortest bond, so a change in that bond at the face changes the value by that alone.", "The cut breaks 35.0 Co–Ga (2.47 Å), 17.5 Co–Co (2.88 Å) and 17.5 Ga–Ga (2.88 Å) bonds per nm², for the two new faces together.", "The slab is bare and stoichiometric. A learned potential (PET-OMat) chose its cut and starting positions, from which r²SCAN relaxed it. A reconstruction may have been missed, and no other thickness was tried.", "The remaining notes are on the crystal's structure and ground state.", "r²SCAN can give a metal moments that are too large, or that the real one lacks, and can choose the wrong order."], "caution": "The crystal's structure or ground state is in some doubt; see the notes after the results.", "structure": {"cell": {"a": 2.856}, "sites": [["Co", "1a", 0, 0, 0], ["Ga", "1b", 0.5, 0.5, 0.5]], "relaxed_in": "r²SCAN", "starting_structure": "a measured one from the Crystallography Open Database", "slab": {"atoms": 24, "thickness_A": 12.2, "surface_cell": {"a": 4.08, "b": 5.6, "gamma": 90.0}}}, "values": {"surface_energy_J_per_m2": 1.6, "work_function_eV": 4.85, "tensile_surface_stress_averaged_over_directions_N_per_m": 3.1, "outer_atoms_move_out_from_slab_middle_A": {"Co": -0.02, "Ga": 0.09}, "moment_within_spheres_of_topmost_atoms_μB": {"Co": 1.35}, "their_moment_within_spheres_in_the_crystal_μB": {"Co": 0.72}}, "ground_state": {"method": "r²SCAN", "program": "dft", "energy_above_hull_meV_per_atom": 0, "magnetic_order": "antiferromagnetic"}, "notes_on_the_results": {"notes": ["The remaining notes are on the crystal's structure and ground state.", "In its magnetic order, a distortion strains the crystal by up to 1.9%, which is averaged out in the structure that is given."]}, "run_times": {"this_property": ["The learned potential PET-OMat, first guess at the structure, which DFT may not use (4 atoms): 11 s on 4 vCPUs (AMD EPYC).", "The learned potential PET-OMat, screening and relaxations of candidate slabs, 3 runs (at most 96 atoms): from 28 s (1 face) to 38 s (7 faces) on 16 vCPUs, summing to 95 s.", "r²SCAN relaxation in a fixed cell, 4 runs (spin-polarised, cell with vacuum): from 2.9 min (24 atoms, 81 k-points, 4 steps) to 17 min (28 atoms, 54 k-points, 6 steps) on 16 vCPUs (AMD EPYC), summing to 33 min.", "r²SCAN single point, 5 runs (spin-polarised): from 45 s (8 atoms, 2,352 k-points) to 13 min (28 atoms, 112 k-points, cell with vacuum) on 16 vCPUs, summing to 28 min.", "r²SCAN single point, 2 runs (4 atoms, 4,480 k-points, spin-polarised): 3.6 to 5.1 min each on 4 vCPUs (AMD EPYC).", "Together these used 17 vCPU-hours.", "These runs were for 4 cuts of its faces together."]}}